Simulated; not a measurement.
{"formula": "Cs3SnGe2Cl9", "space_group": "P-3m1", "property": "refractive index and optical absorption", "method": {"name": "r²SCAN+rVV10 by independent particles, moved to HSE06's gap, without excitons, local fields, phonons or spin–orbit coupling", "program": "dft", "known_error": "In our tests on 54 crystals with direct gaps over 1.2 eV, it missed the refractive index measured below the gap by 3% on average, while Abbe numbers were about a quarter too high, and absorption near the edge was often only half the measured."}, "notes": ["The onsets share the error of HSE06's gap. In our tests on 31 oxides and halides of Zn, Cd, Ga, In, Ge, Sn or Sb, HSE06's gap was nearly always narrower than the measured one, by 0.55 eV on average.", "If this is a halide perovskite, its gap with the coupling is far too narrow: in our tests by 0.5 eV with germanium, and in static cubic cells by 1.1 to 2.1 with tin and 1.5 with lead.", "The remaining notes are on the crystal's structure and ground state.", "With spin–orbit coupling a gap in r²SCAN+rVV10 is usually too narrow, so it needn't be nearer the real one than the gap without."], "caution": "Some of these results are doubtful; see the notes after them.", "structure": {"cell": {"a": 7.529, "c": 9.227}, "sites": [["Cs", "1a", 0, 0, 0], ["Cs", "2d", "1/3", "2/3", 0.3285], ["Sn", "1b", 0, 0, 0.5], ["Ge", "2d", "1/3", "2/3", 0.8398], ["Cl", "3e", 0.5, 0, 0], ["Cl", "6i", 0.1718, 0.8282, 0.6735]], "relaxed_in": "r²SCAN+rVV10", "starting_structure": "a calculated one from the Alexandria database"}, "values": {"refractive_index_at_long_wavelengths": 2.32, "electronic_permittivity": 5.4, "refractive_index_at_589_nm": 2.53, "birefringence_at_long_wavelengths": 0.001, "birefringence_at_589_nm": 0.001, "abbe_number": null, "onset_of_direct_absorption_at_1_per_μm_eV": 1.25, "onset_above_band_gap_eV": 0.03, "onset_of_direct_absorption_at_10_per_μm_eV": 2.28, "direct_absorption_at_589_nm_per_μm": 8.2, "efficiency_of_an_ideal_solar_cell_0.5_μm_thick_by_direct_absorption_percent": 31.8}, "ground_state": {"method": "r²SCAN+rVV10", "program": "dft", "energy_above_hull_meV_per_atom": 43, "magnetic_order": "none"}, "notes_on_the_results": {"notes": ["Every transition is moved up by 0.39 eV, which makes the least direct gap 1.22 eV, as in HSE06. That is also its band gap.", "The transition across r²SCAN+rVV10's least direct gap, at A, is allowed: its Kane energy 2|p|²/m is 10.28 eV, as a mean over polarisations. That is summed over the 3 transitions within about 0.03 eV of the lowest.", "The polarisations' onsets lie close together: their spread, from where one reaches 1 per μm to where all do, is 0.01 eV.", "Up to 8 eV, the mean ε₂, smoothed by 0.1 eV, has peaks of 4.8 at 3.1 eV and 3.1 at 6.0 eV.", "Light of 589 nm lies above the direct gap, so the index there is the real part of a complex one, which we haven't tested and which can change fast with the wavelength. The mean index rises by 0.0462 from 656 to 486 nm, for an Abbe number of 33.1, which doesn't count, since the crystal absorbs at or near those wavelengths.", "Sunlight (AM1.5G) offers 38.9 mA/cm² above the band gap of 1.22 eV, of which a film 500 nm thick on a mirror, with no reflection at its front, absorbs 37.2. With only the radiative loss of a perfect absorber with that gap, a film's efficiency would be 31.8%.", "Spin–orbit coupling, which is left out, narrows the least direct gap by 0.22 eV, and may move the onsets by as much. The absorption at 589 nm could then be much stronger.", "The remaining notes are on the crystal's structure and ground state.", "At its size, the gap in r²SCAN+rVV10 is typically 20 to 40% too narrow, by our tests, and can be under half the real one."]}, "run_times": {"this_property": ["HSE06 single point with band energies (15 atoms, 36 k-points, bands at 1 k-point): 32 s on 16 vCPUs (Intel Xeon).", "r²SCAN+rVV10 single point with independent-particle optics (15 atoms, 100 k-points, 146 bands, k·p interpolation between the k-points): 2.2 min on 4 vCPUs (Intel Xeon).", "r²SCAN+rVV10 single point with independent-particle optics (15 atoms, 100 k-points, 1 k-point for the optics, 24 empty bands): 74 s on 4 vCPUs (Intel Xeon).", "Together these used 22 vCPU-minutes."]}}